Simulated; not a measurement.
{"formula": "SrGeO3", "space_group": "Pm-3m", "property": "band gap", "method": {"name": "HSE06, without phonons or spin–orbit coupling, but for the values that name the coupling", "program": "dft", "known_error": "In our tests on 31 oxides and halides of Zn, Cd, Ga, In, Ge, Sn or Sb, HSE06's gap was nearly always narrower than the measured one, by 0.55 eV on average."}, "notes": ["The remaining notes are on the crystal's structure and ground state.", "The measured crystal that matches it was made under high pressure, and may be only metastable at normal pressure.", "A real form can lie above another if it is made at high pressure or temperature. DFT can also misrank two forms, as r²SCAN puts rutile above anatase, and hcp Co above bcc."], "caution": "The crystal's structure or ground state is in some doubt; see the notes after the results.", "structure": {"cell": {"a": 3.803}, "sites": [["Sr", "1a", 0, 0, 0], ["Ge", "1b", 0.5, 0.5, 0.5], ["O", "3c", 0, 0.5, 0.5]], "relaxed_in": "r²SCAN", "starting_structure": "a measured one from the Crystallography Open Database"}, "values": {"band_gap_eV": 2.01, "gap_type": "indirect", "valence_top_at": "R", "conduction_bottom_at": "Γ", "least_direct_gap_eV": 2.73, "least_direct_gap_at": "Γ", "band_gap_with_spin_orbit_eV": 2.01}, "measured": ["The measured band gap is 2.7 eV, an indirect gap, at an unstated temperature, taken here to be of the form with space group Pm-3m (quoted by Liu et al., arXiv:2202.13494, 2022).", "The measured least direct gap is 3.5 eV, at an unstated temperature (quoted by Liu et al., arXiv:2202.13494, 2022).", "A measured gap includes the effects of vibrations and of spin–orbit coupling, which usually narrow it, and an optical one is lower again by the exciton's binding. Where the gap is indirect, a value that isn't said to be direct or indirect may be the lowest direct gap.", "Measured: band gap 2.7 eV (cubic perovskite).", "Measured: band gap 2.8 eV (cubic perovskite).", "Measured: smallest direct gap 3.5 eV (cubic perovskite)."], "ground_state": {"method": "r²SCAN", "program": "dft", "energy_above_hull_meV_per_atom": 84, "band_gap_eV": 0.95, "magnetic_order": "none"}, "notes_on_the_results": {"notes": ["Spin–orbit coupling doesn't change the gap in r²SCAN on this structure, and so is taken not to change HSE06's.", "The remaining notes are on the crystal's structure and ground state.", "The crystal lies 84 meV per atom above another structure of this formula, a measured one (COD 1530475) in space group P-1."]}, "run_times": {"this_property": ["HSE06 single point (5 atoms, 256 k-points): 4 s on 16 vCPUs (AMD EPYC).", "r²SCAN+SOC single point with band energies (5 atoms, 256 k-points, with a search for the band edges): 9 s on 4 vCPUs (AMD EPYC).", "Together these used 1.7 vCPU-minutes.", "Of these, the runs added for a study of the band edges with spin–orbit coupling used 36 vCPU-seconds."]}}